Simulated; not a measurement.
{"formula": "Zn2Sn2SbAs3", "space_group": "C2", "property": "Seebeck coefficient against doping and temperature", "of": {"carriers": "electrons"}, "method": {"name": "Boltzmann equation at a constant relaxation time, on HSE06's bands with spin–orbit coupling, as our own script fitted them to its levels and r²SCAN's", "program": "The DFT code and BoltzTraP2 26.3.1", "known_error": "In our tests on five undoped semimetals at 300 K, it had the wrong sign in two, and missed the measured coefficients by 8 to 79 μV/K, while it gave another, Fe₂VAl, a false gap of about 1 eV. In later tests with the DFT code on ScAs and WSi₂, whose bands overlap by over 1 eV, it had the right signs, and missed their small coefficients by up to 7 μV/K. In our tests on 16 doped crystals with gaps under 1 eV in r²SCAN, it missed 66 measured coefficients by 20 μV/K in the median, and nine in ten by under 70."}, "notes": ["BoltzTraP2 interpolated the bands from 383 k-points that symmetry leaves distinct, and misses further points near the edges by about 3 meV.", "Each mass is that of one parabolic band with as many electrons and the same conductivity or Seebeck coefficient. Those are of the electrons alone, and count the undoped crystal's own among them.", "The values without an axis are for grains of all orientations side by side. In so low a symmetry the axes are the conductivity's principal ones, which are found anew at each doping and temperature.", "While one sign of carrier conducts, the coefficient depends on how the relaxation time changes with energy, and not on its length. The second set of values has scattering in proportion to the density of states, which in doped crystals missed measurements by more, nearly always falling short, and sometimes had the wrong sign.", "Doping only moves the Fermi level in the static crystal's bands, which is crude at 10²¹ per cm³. Phonon drag and polarons are left out, and whether the crystal can be so doped or so heated isn't calculated.", "The remaining notes are on the crystal's structure and ground state.", "The ground state's two gaps alone don't show whether spin–orbit coupling has inverted the bands.", "With spin–orbit coupling a gap in r²SCAN+rVV10 is usually too narrow, unless the bands are inverted, so it needn't be nearer the real one than the gap without."], "caution": "Some of these results are doubtful; see the notes after them.", "values": {"net_doping_per_cm3": [1e+18, 1e+19, 1e+20, 1e+21], "seebeck_coefficient_microvolt_per_K": {"300 K": [-121, -46, -50, null], "600 K": [-214, -114, -98, null], "900 K": [-274, -191, -142, null]}, "seebeck_coefficient_with_scattering_by_density_of_states_microvolt_per_K": {"300 K": [-70, 8, -4, null], "600 K": [-136, -4, 26, null], "900 K": [-186, -41, 38, null]}, "seebeck_coefficient_by_axis_microvolt_per_K": {"best conducting": {"300 K": [-121, -46, -50, null], "600 K": [-214, -114, -98, null], "900 K": [-264, -191, -142, null]}, "second": {"300 K": [-122, -46, -51, null], "600 K": [-215, -115, -100, null], "900 K": [-277, -194, -146, null]}, "third": {"300 K": [-122, -45, -48, null], "600 K": [-214, -112, -95, null], "900 K": [-281, -188, -138, null]}}, "conductivity_over_relaxation_time_1e18_per_ohm_m_s": {"300 K": [0.51, 3.1, 15, null], "600 K": [0.43, 2.8, 15, null], "900 K": [0.38, 2.4, 14, null]}, "conductivity_over_relaxation_time_by_axis_1e18_per_ohm_m_s": {"best conducting": {"300 K": [0.59, 3.6, 18, null], "600 K": [0.49, 3.2, 17, null], "900 K": [0.44, 2.7, 16, null]}, "second": {"300 K": [0.51, 3.1, 16, null], "600 K": [0.42, 2.8, 15, null], "900 K": [0.38, 2.4, 14, null]}, "third": {"300 K": [0.43, 2.7, 12, null], "600 K": [0.36, 2.4, 12, null], "900 K": [0.32, 2.0, 11, null]}}, "undoped_seebeck_coefficient_microvolt_per_K": {"300 K": -518, "600 K": -281, "900 K": -192}, "undoped_seebeck_coefficient_with_scattering_by_density_of_states_microvolt_per_K": {"300 K": -780, "600 K": -388, "900 K": -255}, "undoped_seebeck_coefficient_by_axis_microvolt_per_K": {"best conducting": {"300 K": -342, "600 K": -220, "900 K": -154}, "second": {"300 K": -599, "600 K": -299, "900 K": -202}, "third": {"300 K": -718, "600 K": -354, "900 K": -238}}, "undoped_conductivity_over_relaxation_time_1e18_per_ohm_m_s": {"300 K": 8.2e-05, "600 K": 0.022, "900 K": 0.18}, "undoped_conductivity_over_relaxation_time_by_axis_1e18_per_ohm_m_s": {"best conducting": {"300 K": 0.00011, "600 K": 0.027, "900 K": 0.22}, "second": {"300 K": 7.8e-05, "600 K": 0.022, "900 K": 0.18}, "third": {"300 K": 6.2e-05, "600 K": 0.018, "900 K": 0.15}}, "undoped_carriers_of_each_sign_per_cm3": {"300 K": 120000000000000.0, "600 K": 4.1e+16, "900 K": 4.6e+17}, "fermi_level_above_the_conduction_band_bottom_eV": {"300 K": [0.07, 0.26, 0.48, null], "600 K": [0.03, 0.22, 0.46, null], "900 K": [-0.04, 0.16, 0.42, null]}, "conductivity_mass_in_electron_masses": {"300 K": [0.055, 0.09, 0.19, null], "600 K": [0.066, 0.1, 0.19, null], "900 K": [0.09, 0.12, 0.2, null]}, "seebeck_mass_in_electron_masses": {"300 K": [0.046, 0.071, 0.36, null], "600 K": [0.054, 0.098, 0.38, null], "900 K": [0.087, 0.14, 0.41, null]}, "highest_power_factor_over_relaxation_time_1e10_W_per_m_K2_s": {"300 K": 3.9, "600 K": 15, "900 K": 34}, "doping_at_that_power_factor_per_cm3": {"300 K": 1e+20, "600 K": 1e+20, "900 K": 2e+20}, "seebeck_coefficient_at_that_power_factor_microvolt_per_K": {"300 K": -48, "600 K": -92, "900 K": -127}, "with_a_coefficient_of_at_least_100_microvolt_per_K": {"highest_power_factor_over_relaxation_time_1e10_W_per_m_K2_s": {"300 K": 0.76, "600 K": 13}, "doping_at_that_power_factor_per_cm3": {"300 K": 7e+17, "600 K": 9e+19}, "seebeck_coefficient_at_that_power_factor_microvolt_per_K": {"300 K": -140, "600 K": -101}}, "gap_of_these_bands_eV": 0.46}, "structure": {"cell": {"a": 13.328, "b": 5.943, "c": 5.956, "beta": 116.46}, "sites": [["Zn", "4c", 0.1314, 0, 0.8672], ["Sn", "4c", 0.1276, 0.4761, 0.3874], ["Sb", "2a", 0, 0.7682, 0], ["As", "2b", 0, 0.2106, 0.5], ["As", "4c", 0.2498, 0.7372, 0.7707]], "relaxed_in": "r²SCAN+rVV10", "starting_structure": "a calculated one from the Open Quantum Materials Database"}, "ground_state": {"method": "r²SCAN+rVV10", "program": "dft", "energy_above_hull_meV_per_atom": 14, "magnetic_order": "none"}, "notes_on_the_results": {"notes": ["The bands are r²SCAN's, corrected by a fit to HSE06's own levels at 59 k-points. Near the edges the fit misses a point that is left out of it by about 4 meV, on average.", "The bands have a gap of 0.46 eV, against a gap of 0.09 eV in r²SCAN with spin–orbit coupling. HSE06 was made self-consistent on a thin k-mesh, which can widen a narrow gap by about 0.05 eV.", "Within 0.3 eV of their bottom, the conduction bands have minima at Γ (one valley).", "The undoped crystal's own electrons and holes change the coefficient by 10 μV/K or more up to 10¹⁸ per cm³ at 900 K, and the second set's often at heavier doping and lower temperature too. Those values hang on the gap, and on giving electrons and holes the same relaxation time.", "The undoped values hang on the gap, and the coefficient above all on the assumption that electrons and holes have the same relaxation time. At 300 and 600 K they hold only for a perfect crystal, since a real one's defects can outnumber so few carriers.", "A null Seebeck coefficient at one doping is where the Fermi level would lie over 0.5 eV beyond the gap, which wasn't calculated.", "The highest power factor is sought among the dopings of 10¹⁷ to 10²¹ per cm³ that give the coefficient the carriers' own sign, and leave the Fermi level within 0.5 eV of the gap. At 300, 600 and 900 K it is still rising at one of those limits. At 300 and 600 K its coefficient is under 100 μV/K in size, so the carriers' own conduction of heat would leave a poor thermoelectric.", "The remaining notes are on the crystal's structure and ground state.", "In r²SCAN+rVV10, a gap as narrow as this crystal's is often half the real one, or less."]}, "run_times": {"this_property": ["r²SCAN single point, 2 runs (8 atoms): 10 s (48 k-points) and 29 s (200 k-points) on 4 vCPUs (Intel Xeon).", "r²SCAN single point with band energies, 2 runs (8 atoms, 128 k-points): 18 s (bands at 5 k-points) and 49 s (bands at 194 k-points) on 4 vCPUs (Intel Xeon).", "r²SCAN single point with band energies (8 atoms, 128 k-points, bands at 5 k-points): 3 s on one H100 GPU.", "r²SCAN+SOC single point with band energies, 8 runs (8 atoms, 96 k-points): from 18 s (bands at 7 k-points) to 49 s (bands at 79 k-points) on 16 vCPUs (AMD EPYC), summing to 4.5 min.", "Gaussian-process model of a hybrid's correction to the bands, 4 runs: 2 to 3 s each on 4 vCPUs (AMD EPYC), summing to 10 s.", "HSE06+SOC single point with band energies, 3 runs (8 atoms, 16 k-points, light settings): from 3.4 min (bands at 16 k-points) to 4.5 min (bands at 20 k-points) on 16 vCPUs (AMD EPYC), summing to 12 min.", "BoltzTraP2, band interpolation and Boltzmann transport (8 atoms, 14 bands, 383 irreducible k-points): 27 s on 4 vCPUs (AMD EPYC).", "BoltzTraP2, band interpolation and search for valleys (8 atoms, 14 bands, 383 irreducible k-points): 26 s on 4 vCPUs (AMD EPYC).", "Together these used 4.5 vCPU-hours and 3 s of an H100."]}}